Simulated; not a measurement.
{"title": "A matched pair for the selective deposition of Ru: RuCp₂, with no inhibitor, on O-covered W and on SiO₂", "precursor": "RuCp₂ [bis(cyclopentadienyl)ruthenium]", "co-reactant": "H₂ [hydrogen]", "series": ["Selective deposition: RuCp₂ [bis(cyclopentadienyl)ruthenium], with no inhibitor, on two surfaces. The first is each member in turn, and the second is amorphous SiO₂ with 4.1 OH per nm²", "Selective deposition: each precursor, with no inhibitor, on two surfaces. The first is W(110), with half a layer of O in threefold hollows (2×1), and the second is amorphous SiO₂ with 4.1 OH per nm²"], "method": "Plane-wave PAW DFT, on periodic slabs. Learned potentials quenched any glass and proposed the poses and paths, and r²SCAN+rVV10 refined the lowest, so it gives the structures, bond lengths and charges. The other functionals' energies are single points on those structures, with hybrids only where the slab has a gap. A lower pose or path may exist, and only a few sorts of first reaction were searched.", "known_errors": "Such calculations failed our test of whether they predict a measured selectivity. A kinetic rule, which we fixed beforehand, turned their energies into a call of growth on one surface, on the other, or with no selectivity. It was right for 22 of 50 published cases (44%), where always saying “no selectivity” is right for 25. Of the 25 selective cases it got 6 and had 3 backwards, and it called 9 of the other 25 selective. Where all the functionals agreed it was right for 19 of 38. On 24 further cases it got 11, as does that same guess. This tests the slabs, the energies and that rule together, and says nothing of any one energy's accuracy. The simpler comparisons of rates that are given here weren't tested themselves, and neither they nor the methods' agreement should be read as a forecast of whether or where a film grows. Each surface is one small, ideal patch, which is taken to stay as it is. A rate is that of the most reactive site that was found, however scarce, so a face with few such sites can seem as reactive as one with many. Steps, grain boundaries, dirt, later reactions, the precursor's decomposition in the gas and the growth of nuclei are left out, so a ratio of first steps' rates isn't a film's selectivity. This method's transition states missed our check against measurements: r²SCAN+rVV10 put 18 of 19, mostly of small molecules on silicon and metals, lower against the gas than experiments do, and was off by 0.38 eV on average (76% of their mean size, or 3.7 decades in a rate at 250 °C), and rev-vdW-DF2 by 0.30 eV (59%). A second check judged r²SCAN+rVV10's mean errors by pass marks that we fixed beforehand. Its measurements are mostly of small molecules, and its desorptions mostly of weakly bound ones, near 200 K. The 55 free-energy barriers to desorption from metals were 22% off, mostly too high, which passes, but is no better than guessing one value for all (rev-vdW-DF2 was 30% off, mostly too low, and misses). Without Au and Ag r²SCAN+rVV10's error is 32%, which would miss. The 31 on bare oxides and graphite were 18% off, which passes (rev-vdW-DF2 was 29% off, and misses). The 20 prefactors of desorption were 1.5 decades off, mostly too high, which only just passes, but is no better than guessing one value for all. The 16 free-energy barriers to a first reaction on metals were 26% off, mostly too low, which misses (rev-vdW-DF2 was 26% off, mostly too low, and misses). The 14 free-energy barriers to a layer's decomposition on metals were 51% off, mostly too high, which misses, and is no better than guessing one value for all (rev-vdW-DF2 was 50% off, and misses). The worst was four times too high, in a perfect layer that left its fragments no free site, and 3 more layers gave no value. The 10 chances that a precursor reacts at a collision were 4.2 decades off, too high in 8, which misses, and is no better than guessing one value for all (rev-vdW-DF2 was 4.0 decades off, too high in 8, and misses). About half of those references are our estimates from the dose that saturates a face, whereas the calculation is for its best site. The 12 chances that H₂ or CH₄ reacts at a collision with a metal were 1.6 decades off, too high in 12, which passes (rev-vdW-DF2 was 1.0 decades off, too high in 10, and passes). The 43 full layers' densities were 27% off, which misses. On metals the outcome was right for 42 of 43 molecules that react on heating, and 18 of 27 that leave whole, which misses. Another 5 of its slowest cases hadn't ended. No rate was checked for a precursor of Mo, Ru or Hf, on a native oxide, or for any precursor on a layer. The SiO₂ slab isn't in its lowest form. The values here count from the slab as it was prepared, unless they say otherwise.", "definitions": "Energies are electronic ones, in eV, with no zero-point term. A binding energy, a top and a reaction energy count from the surface and the molecule apart, and are negative where they lie lower. A reaction's top is its highest saddle, or what stands in for one, and its products may lie higher still. Its barrier is that top above the whole molecule's bound state, as it's given. No barrier was searched between that state and the gas or a path's start, so the desorption barrier is taken as the binding's size. A reaction's values are those of the site where its path was followed, and its product may lie lower at another. A table of the fastest reaction's rates takes each method's own fastest at each temperature. A star marks what is bound to the surface, and ·H a molecule or ligand that has taken up a hydrogen.", "rates": {"about": "Rates are by transition-state theory, from each named method's energies on r²SCAN+rVV10's structures, with a value for each temperature. The spread is the range of the methods' logarithms. rev-vdW-DF2 and optB88-vdW are close kin, so their agreement shows little. Gases are ideal, with their translation, rigid rotation, symmetry number and spin. Calculated vibrations are r²SCAN+rVV10's harmonic ones, of the whole molecule and of the surface's light atoms that it engages. A small imaginary one counts as real, and any under 50 cm⁻¹ is raised to that. Estimated vibrations come from a rule of ours, which turns a gas's rigid motions into soft vibrations and is fitted to calculated ones, so their prefactors are only typical ones. On 919 calculated states, most of them outside that fit, it misses the free energy's thermal part by 12% on average (about 13-fold in a rate at 280 °C), and by far more with bulky ligands, so it's shifted to match a like calculated state where there is one. Every site is taken to cover 0.2 nm², to match the calculated one, to ignore its neighbours and to trap each molecule that strikes it while it's empty. Desorption follows from that by detailed balance. “At once” marks a constant over kT/h, about 10¹³ s⁻¹, where this theory fails and no spread is given. A reaction's rate is how fast an unreacted site is converted for good, if that were its only reaction. A product can fall back until its by-product leaves, or until a further step uses it up, which is assumed to take a second. Only the time that a site spends unreacted is counted, so a rate can exceed that step's. An H atom that splits off an arriving molecule on a metal is assumed not to return. The rate includes the wait for a molecule, so it can't exceed the collisions, and methods that all reach that limit may still differ on the barrier. Tunnelling, other conformers and a weakly bound molecule's free gliding are left out, so the spread isn't the whole error. These are single steps on an ideal face, and not rates of growth.", "celsius": [150, 250, 350], "pressures_Pa": {"precursor": 10, "co-reactant": 100}}, "surfaces": {"O-covered W": {"is": "W(110), with half a layer of O in threefold hollows (2×1)", "work_function_eV": {"r²SCAN+rVV10": 5.13}}, "SiO₂": {"is": "amorphous SiO₂ with 4.1 OH per nm²", "note": "This is one patch of 1.5 nm² of one glass, whose sites differ from each other and from other patches'. It has strained small rings, and hollows about 5 Å deep.", "slab's_band_edges_from_the_vacuum_eV": {"r²SCAN+rVV10": {"highest_filled": -8.15, "lowest_empty": -1.93}, "HSE06-D3(BJ)": {"highest_filled": -9.09, "lowest_empty": -1.75}}}}, "precursor_on_the_clean_surfaces": {"O-covered W": {"cell": "1.13 nm², 72 atoms before the gas, 3×3 k-points and 540 eV", "whole_molecule": {"shortest_distances_Å": {"its C to the face's W": 3.3}, "bader_charge_of_the_bound_molecule_e": 0.08, "binding_energy_eV": {"r²SCAN+rVV10": -0.79, "rev-vdW-DF2": -0.62, "optB88-vdW": -0.76, "spread": "0.17 eV (22%)"}, "vibrations": "calculated", "desorption": {"log10_prefactor_per_second_at_250_C": 16.1, "log10_rate_constant_per_second": {"r²SCAN+rVV10": [7.9, 9.5, 10.5], "rev-vdW-DF2": [10.0, 11.2, 11.9], "optB88-vdW": [8.3, 9.8, 10.8], "spread": [2.1, 1.7, 1.4]}}}, "fastest_reaction_by_r²SCAN+rVV10_at_250_C": {"equation": "RuCp₂ → C₁₀H₉Ru* + H*, by C–H scission, on the face's metal atoms", "doubts": ["Some of these results are doubtful; see the notes after them."], "sort": "scission of one of its C–H bonds on the face's metal atoms", "lengths_at_its_top_Å": {"C–H, parting": 1.46}, "bader_charge_of_the_gas's_atoms_at_its_end_e": -0.7, "barrier_eV": {"r²SCAN+rVV10": 0.64, "rev-vdW-DF2": 0.67, "optB88-vdW": 0.75, "spread": "0.11 eV (17%)"}, "top_eV": {"r²SCAN+rVV10": -0.15, "rev-vdW-DF2": 0.05, "optB88-vdW": -0.01, "spread": "0.20 eV (133%)"}, "reaction_energy_eV": {"r²SCAN+rVV10": -1.14, "rev-vdW-DF2": -0.83, "optB88-vdW": -0.87, "spread": "0.31 eV (27%)"}, "vibrations": "calculated", "log10_prefactor_per_second_at_250_C": 12.1, "notes_on_the_results": {"doubts": ["By r²SCAN+rVV10 at 250 °C its H could return within a second, so its rate holds only if that H is carried off."]}}, "log10_rate_of_the_fastest_reaction_per_site_per_second": {"r²SCAN+rVV10": [2.4, 1.9, 1.6], "rev-vdW-DF2": [0.0, 0.0, 0.0], "optB88-vdW": [0.7, 0.6, 0.5], "spread": [2.4, 1.9, 1.6]}, "other_reactions": [{"equation": "RuCp₂ → C₁₀H₉Ru* + H*, by C–H scission, with the H going to the face's O", "r²SCAN+rVV10": {"top_eV": -0.18, "reaction_energy_eV": -0.5}, "notes_on_the_results": {"doubts": ["At 250 °C its product mostly falls back."]}}, {"equation": "RuCp₂ → Ru(C₅H₅)* + C₅H₅*", "doubts": ["Some of these results are doubtful; see the notes after them."], "r²SCAN+rVV10": {"top_eV": 0.84, "reaction_energy_eV": -1.04}, "notes_on_the_results": {"doubts": ["Its saddle is very loose, or another motion's.", "A path with a saddle 0.87 eV lower was passed over, for its poorer product or its other stages.", "Its reaction energy is that of a lower form of the product, to which no way was calculated."]}}]}}, "co_reactant_on_the_clean_surface": {"O-covered W": {"cell": "1.13 nm², 72 atoms before the gas, 3×3 k-points and 540 eV", "whole_molecule": {"shortest_distances_Å": {"its H to the face's W": 3.4}, "bader_charge_of_the_bound_molecule_e": 0.0, "binding_energy_eV": {"r²SCAN+rVV10": -0.06, "rev-vdW-DF2": -0.06, "optB88-vdW": -0.07, "spread": "0.01 eV"}, "vibrations": "calculated", "desorption": {"log10_prefactor_per_second_at_250_C": 11.5, "log10_rate_constant_per_second": {"r²SCAN+rVV10": [11.8, 11.7, 11.7], "rev-vdW-DF2": [11.8, 11.8, 11.7], "optB88-vdW": [11.6, 11.6, 11.6], "spread": [0.2, 0.2, 0.1]}}}, "fastest_reaction_by_r²SCAN+rVV10_at_250_C": {"equation": "H₂ → H* + H*", "doubts": ["Some of these results are doubtful; see the notes after them."], "sort": "a reaction in which its H–H bond parts", "lengths_at_its_top_Å": {"H–H, parting": 0.76}, "bader_charge_of_the_gas's_atoms_at_its_end_e": -0.85, "barrier_eV": {"r²SCAN+rVV10": 0.07, "rev-vdW-DF2": 0.11, "optB88-vdW": 0.13, "spread": "0.06 eV"}, "top_eV": {"r²SCAN+rVV10": 0.01, "rev-vdW-DF2": 0.06, "optB88-vdW": 0.05, "spread": "0.05 eV"}, "reaction_energy_eV": {"r²SCAN+rVV10": -1.09, "rev-vdW-DF2": -0.88, "optB88-vdW": -0.78, "spread": "0.31 eV (28%)"}, "vibrations": "calculated and estimated", "log10_prefactor_per_second_at_250_C": 10.4, "notes_on_the_results": {"doubts": ["By r²SCAN+rVV10 at 250 °C its H could return within a second, so its rate holds only if that H is carried off.", "Its saddle is very loose, or another motion's."]}}, "log10_rate_of_the_fastest_reaction_per_site_per_second": {"r²SCAN+rVV10": [4.2, 4.3, 4.4], "rev-vdW-DF2": [3.6, 3.8, 4.0], "optB88-vdW": [3.6, 3.9, 4.0], "spread": [0.6, 0.5, 0.4]}, "other_reactions": [{"equation": "H₂ → H* + H*, on the face's metal atoms", "r²SCAN+rVV10": {"top_eV": 0.0, "reaction_energy_eV": -1.1}}, {"equation": "H₂ → H* + H*, with one H going to the face's O", "doubts": ["Some of these results are doubtful; see the notes after them."], "r²SCAN+rVV10": {"top_eV": 0.83, "reaction_energy_eV": -0.19}, "notes_on_the_results": {"doubts": ["At 250 °C its product mostly falls back.", "Another proposed path, which might be lower, came to nothing in DFT."]}}]}}, "co_reactant_on_what_the_precursor_leaves_at_250_C": {"SiO₂": {"the_fragment": "It's the product of O–H* + RuCp₂ → O–Ru(C₅H₅)* + CpH. The fragment is taken as given. An atom that is called the face's may be the fragment's.", "cell": "1.45 nm², 111 atoms before the gas, 1×1 k-points and 540 eV", "whole_molecule": {"shortest_distances_Å": {"its H to the face's Ru": 1.76}, "its_most_stretched_bond": "H–H, by 13%", "bader_charge_of_the_bound_molecule_e": -0.02, "binding_energy_eV": {"r²SCAN+rVV10": -0.39, "rev-vdW-DF2": -0.32, "optB88-vdW": -0.32, "HSE06-D3(BJ)": -0.38, "ωB97M-V": -0.4, "spread": "0.08 eV (21%)"}, "vibrations": "calculated", "desorption": {"log10_prefactor_per_second_at_250_C": 15.2, "log10_rate_constant_per_second": {"r²SCAN+rVV10": [11.8, 12.4, 12.9], "rev-vdW-DF2": [12.6, "at once", "at once"], "optB88-vdW": [12.6, "at once", "at once"], "HSE06-D3(BJ)": [11.9, 12.5, 13.0], "ωB97M-V": [11.7, 12.3, 12.8], "spread": [0.9, null, null]}}}, "fastest_reaction_by_r²SCAN+rVV10_at_250_C": {"equation": "Ru(C₅H₅)* + H₂ → RuH* + CpH", "doubts": ["Some of these results are doubtful; see the notes after them."], "sort": "transfer of its hydrogen to the fragment's C₅H₅", "lengths_at_its_top_Å": {"H–H, parting": 3.1, "H–C, forming": 1.1, "Ru–H, forming": 1.58}, "barrier_eV": {"r²SCAN+rVV10": 1.33, "rev-vdW-DF2": 1.29, "optB88-vdW": 1.24, "HSE06-D3(BJ)": 1.42, "ωB97M-V": 1.52, "spread": "0.28 eV (21%)"}, "top_eV": {"r²SCAN+rVV10": 0.94, "rev-vdW-DF2": 0.97, "optB88-vdW": 0.92, "HSE06-D3(BJ)": 1.04, "ωB97M-V": 1.13, "spread": "0.21 eV (22%)"}, "reaction_energy_with_the_by_product_in_the_gas_eV": {"r²SCAN+rVV10": 4.0, "rev-vdW-DF2": 4.14, "optB88-vdW": 4.1, "HSE06-D3(BJ)": 3.87, "ωB97M-V": 3.74, "spread": "0.40 eV (10%)"}, "the_same_with_the_product_settled_to_a_lower_form_which_the_rates_do_not_use_eV": {"r²SCAN+rVV10": 2.6, "rev-vdW-DF2": 2.95, "optB88-vdW": 2.92, "HSE06-D3(BJ)": 2.49, "ωB97M-V": 2.49, "spread": "0.46 eV (18%)"}, "desorption_barrier_of_the_by_product_eV": {"r²SCAN+rVV10": 4.0, "rev-vdW-DF2": 4.05, "optB88-vdW": 4.04, "HSE06-D3(BJ)": 3.75, "ωB97M-V": 3.51, "spread": "0.54 eV (14%)"}, "vibrations": "calculated", "log10_prefactor_per_second_at_250_C": 12.4, "notes_on_the_results": {"doubts": ["By r²SCAN+rVV10 at 250 °C its product mostly falls back, so its rate rests on the assumed further step, and would be higher if that is quicker.", "Another proposed path, which might be lower, came to nothing in DFT."]}}, "log10_rate_of_the_fastest_reaction_per_site_per_second": {"r²SCAN+rVV10": [-12.3, -11.9, -11.7], "rev-vdW-DF2": [-13.2, -12.7, -12.3], "optB88-vdW": [-12.9, -12.4, -12.1], "HSE06-D3(BJ)": [-13.6, -12.9, -12.5], "ωB97M-V": [-15.0, -14.1, -13.5], "spread": [2.7, 2.2, 1.8]}, "other_reactions": [{"equation": "Ru(C₅H₅)* + H₂ → RuH(C₅H₅)* + H*, with that H on an atom that held the fragment", "r²SCAN+rVV10": {"top_eV": 0.51, "reaction_energy_eV": 0.4}, "notes_on_the_results": {"doubts": ["At 250 °C its product mostly falls back."]}}]}}, "comparison": {"about": "These are calculated steps on ideal slabs, and no forecast of whether or where a film grows, even where the methods agree. A rule that we built on such steps called 22 of 50 published cases of selective deposition rightly (44%), where always saying “no selectivity” gets 25. What follows comes from the same states as the rates above. The precursor's uptake is how often an empty site gains it for at least a second. Where the bound molecule stays that long, every collision is assumed to count, less any that a calculated saddle before that state turns back. Otherwise it's the collisions times the chance of its likeliest reaction that leaves its central atom there. It has a range where a product can fall back or carry that atom off, or where the whole molecule, if it ignored its neighbours, would fill most sites but leaves within a second, as the further step that uses that state up takes a second or no time. Where r²SCAN+rVV10 has a by-product leave within that second, its calculated exit is the further step, and gives no range.", "log10_of_the_precursor's_uptake_on_O-covered W_over_that_on_SiO₂": {"r²SCAN+rVV10": ["10.5 to 15.4", 12.4, 9.7], "rev-vdW-DF2": ["8.8 to 14.2", 10.4, 8.0], "optB88-vdW": ["4.9 to 10.8", 8.0, 6.0], "spread": [5.6, 4.4, 3.7]}, "at_250_C": "By r²SCAN+rVV10, on O-covered W the precursor is taken up by reacting (RuCp₂ → C₁₀H₉Ru* + H*, by C–H scission, on the face's metal atoms), at about 10^2 s⁻¹. On O-covered W that holds only if the H that it loses doesn't return. On SiO₂ the precursor is taken up by reacting (O–H* + RuCp₂ → O–Ru(C₅H₅)* + CpH), at under 10^-10 s⁻¹. Its calculated uptake is at least tenfold faster on O-covered W by all 3 methods."}, "run_times": {"about": "Measured hours of all the calculations that this pair draws on, most of which other records share. A card is a GPU.", "programs": ["dft", "dft", "PET-MAD-S 1.6.0", "simple-dftd3 1.7"], "r²SCAN+rVV10": {"core_hours": 1266.85}, "rev-vdW-DF2": {"core_hours": 73.23}, "optB88-vdW": {"core_hours": 80.25}, "HSE06-D3(BJ)": {"core_hours": 29.04, "card_hours": 0.06}, "ωB97M-V": {"core_hours": 95.82, "card_hours": 0.15}, "searches, and other runs": {"core_hours": 260.96, "card_hours": 0.13}}}